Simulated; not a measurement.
{"formula": "YAu4Sn2", "space_group": "R-3m", "property": "plasma frequency and Fermi velocity", "method": {"name": "r²SCAN", "program": "The DFT code and BoltzTraP2 26.3.1", "known_error": "In our tests on 28 metals, its plasma frequencies missed the measured ones by 13% in the median and were mostly too high, most of all in the magnets Fe and FeSn, at 1.7 and 2.6 times the measured."}, "notes": ["BoltzTraP2 interpolated the bands from 1008 irreducible k-points. The sums over the Fermi surface are at 300 K, without spin–orbit coupling. The plasma frequency is Drude's, unscreened. All electrons are taken to have one mean free path λ, which isn't calculated. Correlations that make electrons heavier are left out."], "values": {"plasma_frequency_eV": 5.33, "rms_fermi_velocity_1e5_m_per_s": 7.57, "resistivity_times_mean_free_path_1e-16_ohm_m2": 13.9, "lowest_plasma_frequency_eV": 4.41, "highest_plasma_frequency_eV": 5.74, "resistivity_times_mean_free_path_along_best_axis_1e-16_ohm_m2": 12.3, "resistivity_times_mean_free_path_along_worst_axis_1e-16_ohm_m2": 18.6}, "structure": {"cell": {"a": 4.616, "c": 25.097}, "sites": [["Y", "3a", 0, 0, 0], ["Au", "6c", 0, 0, 0.1346], ["Au", "6c", 0, 0, 0.3936], ["Sn", "6c", 0, 0, 0.2438]], "relaxed_in": "r²SCAN", "starting_structure": "a calculated one from the Alexandria database"}, "ground_state": {"method": "r²SCAN", "program": "dft", "energy_above_hull_meV_per_atom": 91, "magnetic_order": "none"}, "notes_on_the_results": {"notes": ["The plasma frequency is 5.74 eV in the ab plane and 4.41 along c, with a root mean square of 5.33. On their own k-mesh, these sums have 0.42 states per eV and atom at the Fermi level.", "The resistivity times λ is 12.3 × 10⁻¹⁶ Ω m² in the ab plane and 18.6 along c, with a harmonic mean of 13.9."]}, "run_times": {"this_property": ["r²SCAN single point with band energies, 2 runs (7 atoms, 338 k-points): 18 s (bands at 144 k-points) and 21 s (bands at 58 k-points) on 4 vCPUs.", "r²SCAN single point with band energies, 5 runs (7 atoms, 338 k-points): from 10 s (bands at 320 k-points) to 41 s (bands at 1,008 k-points) on 16 vCPUs, summing to 97 s.", "BoltzTraP2, band interpolation and Boltzmann transport, 4 runs (7 atoms, 7 bands): from 10 s (58 irreducible k-points) to 16 s (396 irreducible k-points) on 4 vCPUs (AMD EPYC), summing to 52 s.", "Together these used 32 vCPU-minutes."]}}